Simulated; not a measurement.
{"title": "On fluorinated wurtzite ZnO(10-10), with 11.9 F per nm², one Zn atom takes 1 acnac in exchange for the surface's halide", "sort": "ligand exchange", "process": "A model of a step in thermal atomic layer etching. Materials and reagents are varied systematically, so this pair needn't be a known or workable etch.", "surface": "fluorinated wurtzite ZnO(10-10), with 11.9 F per nm². The reacting atom is one of the top Zn atoms, chosen for its bonds to F. It starts with 4 F and 1 O as neighbours, of which no F is terminal.", "notation": "Each energy is that of its equation's right side less the left, so it's negative where energy is released. What isn't in square brackets is a gas. acnac is 4-iminopent-2-en-2-olate.", "series": [{"series": "On fluorides and fluorinated surfaces, a metal atom takes 1 acnac in exchange for the surface's halide", "what_changes": "the surface", "here": "fluorinated wurtzite ZnO(10-10), with 11.9 F per nm²"}, {"series": "On fluorinated wurtzite ZnO(10-10), with 11.9 F per nm², one Zn atom takes 1 of an anionic ligand in exchange for the surface's halide", "what_changes": "the ligand", "here": "acnac"}, {"series": "On fluorinated wurtzite ZnO(10-10), with 11.9 F per nm², one Zn atom takes one acnac after another", "what_changes": "their number", "here": 1}], "method": {"slab": "The slab was cut from the bulk crystal, with 4 bilayers, of which the lowest 2 are held. Some of the top layer's O were each exchanged for two F, at places that were sought with the learned potential PET-MAD and ranked in r²SCAN+rVV10. That layer is an oxyfluoride, with about a quarter of the F below the surface. Its back has the same ending, which is held too. For this record DFT relaxed all but the 72 held atoms of the slab's 144 (Zn₆₄O₄₈F₃₂), in a periodic cell of 12.23 by 12.23 Å at 116° (1.34 nm²) that is 32.5 Å high.", "dft": "Plane-wave PAW DFT in our DFT code, with a cutoff of 570 eV (around which the plane waves fade out), the Γ point alone, Gaussian smearing of 0.02 eV and a dipole correction. Each gas is one molecule in a box, at the same cutoff. Structures were converged on r²SCAN+rVV10's own forces, to 0.03 eV/Å unless a doubt says otherwise, by our optimiser, in which a learned potential only chooses the next point. Each energy is then a single point with a search for lower electronic states, magnetic ones included. The values in HSE06-D3(BJ), rev-vdW-DF2, RPBE and ωB97M-V are such single points on r²SCAN+rVV10's structures, and not those methods' own minima or saddles. RPBE has no dispersion term, so can put a state that dispersion binds, as it does a large adsorbed molecule, far too high.", "search": "Each changed surface was searched with the potential PET-MAD-S 1.6, learned from r²SCAN without spin, with D3(BJ) added, in 144 to 624 relaxations from random starts, short hot dynamics, ligands placed anew and hops of anions. Only forms in which every ligand is whole and bonded to the reacting atom, and no other metal atom has moved by over 1.6 Å, were counted. Those counts include a deeper search, from new starts and with more moves of anions, for the surface without its Zn atom and 2 F. The vacancy was also searched without the limit on moves, which gained 0.1 eV at most. More starts were then made from these states' forms and their relatives' (with other ligands, or more or fewer, on this slab or a like one), and most were first relaxed and ranked with a second learned potential. Such a start led DFT to the given form of [the surface with 1 acnac on its Zn atom and 1 F fewer]. This record's counts and times leave out that ranking, and the starts that weren't kept. Molecules' shapes and spins were searched with the learned potential OrbMol-v2. DFT relaxed the lowest one or few of each, and its own lowest is given. A lower form may exist."}, "known_errors": ["This sort missed our check against the temperatures at which chlorosilanes and TiCl₄ begin to etch fluoride powders, which tests only an order. Over 17 cases, the energy of an atom's whole removal from one flat face in r²SCAN+rVV10 put 28 of 38 like pairs (74%) in the measured order, where the mark was 75% and chance gives 50%. Those cases rest on seven slabs, and no other ligand or sort of surface was tested.", "A search with twice the effort and another seed led DFT to a form of one of the changed surfaces over 0.1 eV lower in 11 of 46 repeated cases (by up to 1.33 eV). Those repeats were made without any deeper search. On halides, slabs with 1.5 to 2.1 times the atoms changed 12 cases' energies by 0.076 eV on average (2.1% of their mean size), and by at most 0.22. VASP, on the same structures and where it found the same total moments, changed 26 cases' energies by 0.035 eV on average (1.3% of their mean size), and by at most 0.18. A finer k-mesh changed 24 cases' energies by 0.007 eV on average (0.2% of their mean size), and by at most 0.08.", "With two or more ligands on the atom, one search alone can miss a far lower form. ", "Molecules and crystals passed our check of the changes between like cases, against measured or tabulated enthalpies, which include the vibrations that these energies lack. r²SCAN+rVV10's mean errors, with their shares of the enthalpies' mean size, were 0.17 eV (5%) for 19 sublimations of halides, 0.10 eV (9%) for 13 gaseous dimers and adducts, 0.31 eV (33%) for 9 gas reactions that each exchange two to four F for Cl (half of it from InF₃ alone) and 0.33 eV (35%) for 4 reactions that form gaseous acetylacetonates. In the first two groups its values mostly lie above the enthalpies. On r²SCAN+rVV10's structures the four shares were 4, 8, 50 and 52% in HSE06-D3(BJ); 11, 10, 39 and 46% in rev-vdW-DF2; 43, 42, 41 and 53% in RPBE; 4, 5, 35 and 24% in ωB97M-V.", "Energies are electronic ones, extrapolated to no smearing, with no zero-point, thermal or entropy terms and no spin–orbit coupling. They hold for this slab and coverage, and the slab's size wasn't varied for this case.", "These are differences between minima. No barrier was calculated, nor any decomposition of the ligands, and each gas is the one written molecule, though some would condense or form larger ones."], "values": [{"quantity": "energy to take up the last ligand from its acid", "definition": "[the starting surface] + Hacnac → [the surface with 1 acnac on its Zn atom and 1 F fewer] + HF", "eV": {"r²SCAN+rVV10": -1.04, "HSE06-D3(BJ)": -0.83, "rev-vdW-DF2": -0.64, "RPBE": 0.72, "ωB97M-V": -1.05}, "agreement": "The 4 methods with dispersion agree on the sign, and span 0.41 eV, or 39% of r²SCAN+rVV10's value. RPBE, without dispersion, has the opposite sign to r²SCAN+rVV10."}, {"quantity": "energy for the atom to leave with its ligands", "definition": "[the surface with 1 acnac on its Zn atom and 1 F fewer] → [the surface without its Zn atom and 2 F] + ZnF(acnac)", "eV": {"r²SCAN+rVV10": 3.2, "HSE06-D3(BJ)": 2.81, "rev-vdW-DF2": 2.4, "RPBE": 0.37, "ωB97M-V": 3.12}, "agreement": "The 4 methods with dispersion agree on the sign, and span 0.80 eV, or 25% of r²SCAN+rVV10's value. RPBE, without dispersion, has the same sign as r²SCAN+rVV10."}, {"quantity": "energy for the atom to leave as its plain halide", "definition": "[the starting surface] → [the surface without its Zn atom and 2 F] + ZnF₂", "eV": {"r²SCAN+rVV10": 2.76, "HSE06-D3(BJ)": 2.6, "rev-vdW-DF2": 2.21, "RPBE": 1.41, "ωB97M-V": 2.68}, "agreement": "The 4 methods with dispersion agree on the sign, and span 0.55 eV, or 20% of r²SCAN+rVV10's value. RPBE, without dispersion, has the same sign as r²SCAN+rVV10."}, {"quantity": "energy of the whole removal from this site", "definition": "[the starting surface] + Hacnac → [the surface without its Zn atom and 2 F] + ZnF(acnac) + HF", "eV": {"r²SCAN+rVV10": 2.15, "HSE06-D3(BJ)": 1.98, "rev-vdW-DF2": 1.76, "RPBE": 1.09, "ωB97M-V": 2.07}, "agreement": "The 4 methods with dispersion agree on the sign, and span 0.39 eV, or 18% of r²SCAN+rVV10's value. RPBE, without dispersion, has the same sign as r²SCAN+rVV10."}], "notes": ["With 1 acnac, 1 of the surface's own O has changed site. That state's energy includes this, on which the methods can differ much.", "With 1 acnac, the Zn atom has moved 4.7 Å from its site, and is already partly removed.", "Around the vacancy, 1 of the surface's own O has changed site. That state's energy includes this, on which the methods can differ much."], "states": {"about": "All of these are r²SCAN+rVV10's, unless a key names another method. An atom's number is its place in the cell, and a bonded neighbour is any atom within about 1.3 times the sum of the covalent radii. A slab's gap and edges are those of the whole thin slab at its k-points, surface states and underside included, so they aren't the material's own. Where a molecule has no bound empty level, its LUMO is a state of its box. The dipole is the whole cell's, and is positive where its positive end is on top. Numbers differ from state to state. Positions are those of the reacting atom, its ligands and their bonded neighbours, or of the atoms around a vacancy, with the vacuum along +z.", "each": [{"state": "the starting surface", "formula": "Zn₆₄O₄₈F₃₂", "bonded_neighbours_Å": {"Zn131": "F139 1.92, F144 1.94, F122 2.08, F107 2.23, O117 2.01"}, "bonds_that_tie_it_to_the_surface_Å": {"Zn131": [1.92, 1.94, 2.01, 2.08, 2.23]}, "bader_charges_e": {"Zn131": 1.46}, "gap_eV": {"r²SCAN+rVV10": 1.79, "HSE06-D3(BJ)": 3.08}, "band_edges_from_the_vacuum_eV": {"r²SCAN+rVV10": {"highest_filled": -7.93, "lowest_empty": -6.14}, "HSE06-D3(BJ)": {"highest_filled": -8.88, "lowest_empty": -5.8}}, "dipole_e_Å": -0.04, "positions_Å": "F107 -1.09 4.79 15.83; O117 0.61 7.13 16.27; F122 1.87 4.48 16.88; Zn131 0.19 5.58 17.47; F139 -0.90 4.21 18.26; F144 0.99 6.71 18.82"}, {"state": "the surface with 1 acnac on its Zn atom and 1 F fewer", "formula": "Zn₆₄C₅H₈NO₄₉F₃₁", "other_starts_relaxed_by_dft_lie_higher_by_eV": [0.41, 0.5, 0.66, 0.66], "bonded_neighbours_Å": {"Zn131": "F138 1.90, N150 1.90, O126 2.00, O144 2.03"}, "bonds_that_tie_it_to_the_surface_Å": {"Zn131": [1.9, 2.0]}, "ligands'_bonds_to_metal_atoms_Å": ["acnac: O144–Zn131 2.03, O144–Zn133 1.95, N150–Zn131 1.90"], "rise_from_its_starting_place_Å": 1.42, "bader_charges_e": {"Zn131": 1.35, "O144": -1.25, "N150": -1.28, "sum over the ligands": -0.5}, "gap_eV": {"r²SCAN+rVV10": 1.73, "HSE06-D3(BJ)": 2.63}, "band_edges_from_the_vacuum_eV": {"r²SCAN+rVV10": {"highest_filled": -6.32, "lowest_empty": -4.59}, "HSE06-D3(BJ)": {"highest_filled": -6.82, "lowest_empty": -4.19}}, "dipole_e_Å": 1.11, "positions_Å": "O126 -0.76 9.95 17.08; Zn131 0.09 10.07 18.89; Zn133 2.24 8.31 17.29; F138 1.73 10.99 18.64; O144 0.99 8.25 18.79; C145 0.36 7.18 19.22; C146 0.92 5.88 18.76; C147 -0.77 7.23 20.00; C148 -1.49 8.36 20.47; C149 -2.75 8.07 21.23; N150 -1.14 9.61 20.27; H151 2.00 5.86 18.91; H152 0.47 5.03 19.27; H153 0.73 5.76 17.69; H154 -1.19 6.27 20.27; H155 -2.53 7.43 22.09; H156 -3.24 8.98 21.57; H157 -3.44 7.51 20.59; H158 -1.82 10.27 20.61"}, {"state": "Hacnac", "formula": "C₅H₉NO", "bonded_neighbours_Å": {"H1": "N8 1.02"}, "bader_charges_e": {"H1": 0.51, "O2": -1.21, "N8": -1.28}}, {"state": "HF", "formula": "HF", "bonded_neighbours_Å": {"H1": "F2 0.92"}, "bader_charges_e": {"H1": 0.72, "F2": -0.72}}, {"state": "the surface without its Zn atom and 2 F", "formula": "Zn₆₃O₄₈F₃₀", "other_starts_relaxed_by_dft_lie_higher_by_eV": [0.12, 0.54, 0.57], "bonded_neighbours_Å": {"F141": "Zn113 2.04, Zn101 2.05, Zn132 2.16", "F122": "Zn110 1.92, Zn115 1.98", "Zn113": "O126 1.84, O97 1.94, F124 1.99, F141 2.04", "Zn112": "O127 1.84, O95 1.94, F124 1.99, F106 2.04", "Zn101": "O99 1.93, O79 1.94, O76 1.96, F141 2.05", "Zn135": "O128 1.86, O120 1.96, F139 1.93, F106 2.23", "Zn91": "O78 1.94, O96 1.94, O76 1.95, F106 2.04", "O117": "Zn90 1.93, Zn109 1.94, Zn132 1.97, Zn130 2.05"}, "gap_eV": {"r²SCAN+rVV10": 1.8, "HSE06-D3(BJ)": 3.09}, "dipole_e_Å": 0.03, "positions_Å": "Zn91 -0.54 4.08 14.19; Zn101 1.22 6.85 14.25; Zn112 -2.98 5.39 16.13; Zn113 -1.09 8.41 16.19; O117 2.30 10.07 16.04; F122 2.46 4.15 17.10; Zn135 -1.55 2.36 17.23; F141 0.70 7.43 16.14"}, {"state": "ZnF(acnac)", "formula": "ZnC₅H₈NOF", "bonded_neighbours_Å": {"Zn1": "F2 1.76, N9 1.89, O3 1.92"}, "bader_charges_e": {"Zn1": 1.31, "F2": -0.74, "O3": -1.22, "N9": -1.29}, "homo_lumo_gap_eV": {"r²SCAN+rVV10": 3.74, "HSE06-D3(BJ)": 4.52}, "positions_Å": "Zn1 7.67 9.70 7.73; F2 6.29 10.65 7.19; O3 8.17 9.57 9.58; C4 9.18 8.88 9.98; C5 9.41 8.89 11.46; C6 10.04 8.14 9.16; C7 9.96 8.02 7.76; C8 10.98 7.16 7.06; N9 9.04 8.60 7.01; H10 9.52 9.92 11.80; H11 8.53 8.49 11.96; H12 10.29 8.32 11.75; H13 10.84 7.61 9.65; H14 10.48 6.29 6.61; H15 11.46 7.72 6.26; H16 11.74 6.80 7.75; H17 9.14 8.40 6.03"}, {"state": "ZnF₂", "formula": "ZnF₂", "bonded_neighbours_Å": {"Zn1": "F3 1.71, F2 1.71"}, "bader_charges_e": {"Zn1": 1.36, "F3": -0.68}}]}, "run_times": ["r²SCAN+rVV10 relaxation in our DFT code, with the learned potential PET-MAD choosing the steps, 13 runs (141 to 158 atoms): 41 to 380 s each on 16 vCPUs (AMD EPYC, AMD EPYC 9755, Intel Xeon, Intel Xeon 6975P-C).", "r²SCAN+rVV10 single point in our DFT code, with a search for lower electronic states, 13 runs (141 to 158 atoms): 67 to 406 s each on 16 vCPUs (AMD EPYC, AMD EPYC 9755, Intel Xeon, Intel Xeon 6975P-C).", "search for low forms with the learned potential PET-MAD and D3(BJ), 6 runs (141 to 158 atoms): 1,635 to 4,819 s each on 16 vCPUs (AMD EPYC).", "search for low forms with the learned potential PET-MAD and D3(BJ) (144 atoms): 1,918 s on 32 vCPUs (AMD EPYC).", "rev-vdW-DF2 single point in our DFT code, with a search for lower electronic states, 4 runs (141 to 158 atoms): 48 to 154 s each on 16 vCPUs (AMD EPYC, AMD EPYC 9755, Intel Xeon 6975P-C).", "RPBE single point in our DFT code, with a search for lower electronic states, 4 runs (141 to 158 atoms): 33 to 117 s each on 16 vCPUs (AMD EPYC, AMD EPYC 9755, AMD EPYC 9R45).", "HSE06-D3(BJ) single point in our DFT code, with a search for lower electronic states (144 atoms): 15 s on one H200.", "ωB97M-V single point in our DFT code, with a search for lower electronic states (144 atoms): 29 s on one H200.", "HSE06-D3(BJ) single point in our DFT code, with a search for lower electronic states (158 atoms): 22 s on one H100.", "ωB97M-V single point in our DFT code, with a search for lower electronic states (158 atoms): 39 s on one H100.", "search for a molecule's low forms with the learned potential OrbMol-v2, 4 runs (2 to 17 atoms): 10 to 68 s each on 8 vCPUs (AMD EPYC, Intel Xeon).", "r²SCAN+rVV10 relaxation of a molecule in our DFT code, with the learned potential OrbMol-v2 choosing the steps, 4 runs (2 to 17 atoms): 12 to 58 s each on 16 vCPUs (AMD EPYC, Intel Xeon).", "r²SCAN+rVV10 single point of a molecule in our DFT code, with a search for lower electronic states, 3 runs (2 to 16 atoms): 30 to 53 s each on 8 vCPUs (AMD EPYC).", "rev-vdW-DF2 single point of a molecule in our DFT code, with a search for lower electronic states, 3 runs (2 to 16 atoms): 16 to 33 s each on 8 vCPUs (AMD EPYC).", "RPBE single point of a molecule in our DFT code, with a search for lower electronic states, 3 runs (2 to 16 atoms): 9 to 18 s each on 8 vCPUs (AMD EPYC).", "HSE06-D3(BJ) single point of a molecule in our DFT code, with a search for lower electronic states (16 atoms): 19 s on one H200.", "ωB97M-V single point of a molecule in our DFT code, with a search for lower electronic states (16 atoms): 20 s on one H200.", "HSE06-D3(BJ) single point of a molecule in our DFT code, with a search for lower electronic states, 2 runs (2 to 3 atoms): 19 to 22 s each on 8 vCPUs (AMD EPYC).", "ωB97M-V single point of a molecule in our DFT code, with a search for lower electronic states, 2 runs (2 to 3 atoms): 60 to 66 s each on 8 vCPUs (AMD EPYC).", "HSE06-D3(BJ) single point in our DFT code, with a search for lower electronic states, 2 runs (141 atoms): 345 to 509 s each on 16 vCPUs (AMD EPYC, Intel Xeon).", "ωB97M-V single point in our DFT code, with a search for lower electronic states, 2 runs (141 atoms): 937 to 1,202 s each on 16 vCPUs (AMD EPYC).", "r²SCAN+rVV10 single point of a molecule in our DFT code, with a search for lower electronic states (17 atoms): 33 s on 16 vCPUs (AMD EPYC).", "rev-vdW-DF2 single point of a molecule in our DFT code, with a search for lower electronic states (17 atoms): 35 s on 16 vCPUs (AMD EPYC).", "RPBE single point of a molecule in our DFT code, with a search for lower electronic states (17 atoms): 28 s on 16 vCPUs (AMD EPYC).", "HSE06-D3(BJ) single point of a molecule in our DFT code, with a search for lower electronic states (17 atoms): 26 s on one H100.", "ωB97M-V single point of a molecule in our DFT code, with a search for lower electronic states (17 atoms): 20 s on one H100."]}